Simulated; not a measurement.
{"formula": "KHSe3", "space_group": "P-1", "property": "orbital make-up of the electronic states", "method": {"name": "r²SCAN+rVV10, with Löwdin's projections of the states", "program": "our DFT code", "known_error": "In our tests on 61 crystals, our DFT code and VASP agreed within 0.05 eV on a centre and 1 point on a share nine times in ten, but another choice of orbitals often changes a share by 10 to 60% of itself, and typically moves a centre by 0.1 eV, or by 0.3 for an early metal's d and 0.7 for a metal's p."}, "notes": ["Our DFT code projects the states on free atoms' orbitals, made orthogonal by Löwdin's method, and our own script averages over energy, so counts and shares are approximate.", "A shell's centre is the mean energy of the middle 80% of its filled states, over all its element's atoms, and its marks are the means around their 10% and 90% points. Its count includes its share of the bonds, so a formally empty shell has one too.", "Energies are from the valence-band top, and states are counted down to −12 eV, or −17 for K 3p and Se 4p. A shell may have gaps between its marks, so its centre is a mean and needn't be a level. Weight in a distant band can pull a mark far out, and the centre too.", "The shares of the highest filled and the lowest empty state are means over any states that are degenerate with them. Those within 0.3 eV can differ, since a flatter band nearby can outweigh that state.", "The rest of the states lies in shells that aren't named, such as most elements' outer s, or in no orbital, as between the atoms. Most metals' empty p shells aren't projected on, so their neighbours' counts and shares take in part of that weight.", "These states are calculated without spin–orbit coupling, which would split Se 4p.", "The remaining notes are on the crystal's structure and ground state.", "The gap in r²SCAN+rVV10 is typically 20 to 30% too narrow, by our tests."], "caution": "The crystal's structure or ground state is in some doubt; see the notes after the results.", "structure": {"cell": {"a": 6.426, "b": 6.313, "c": 6.686, "alpha": 89.27, "beta": 78.37, "gamma": 89.2}, "sites": [["K", "2i", 0.2089, 0.2053, -0.0148], ["H", "2i", 0.3069, 0.0327, 0.5287], ["Se", "2i", 0.1786, 0.8385, 0.5717], ["Se", "2i", 0.2846, 0.7037, 0.0915], ["Se", "2i", 0.4183, 0.6314, 0.7368]], "relaxed_in": "r²SCAN+rVV10", "starting_structure": "a calculated one from the Alexandria database"}, "values": {"filled_shells": {"K 3p": {"electrons_per_atom": 6.0, "centre_eV": -13.48, "lower_mark_eV": -13.7, "upper_mark_eV": -13.2}, "H 1s": {"electrons_per_atom": 0.7, "centre_eV": -5.64, "lower_mark_eV": -7.0, "upper_mark_eV": -3.2}, "Se 4p": {"electrons_per_atom": 4.4, "centre_eV": -2.75, "lower_mark_eV": -6.3, "upper_mark_eV": -0.5}}, "shares_within_0.3_eV_of_the_valence_band_top_percent": {"Se 4p": 96, "H 1s": 1, "the rest": 3}, "shares_within_0.3_eV_of_the_conduction_band_bottom_percent": {"Se 4p": 88, "the rest": 12}, "shares_of_the_highest_filled_state_percent": {"Se 4p": 97, "the rest": 3}, "shares_of_the_lowest_empty_state_percent": {"Se 4p": 85, "H 1s": 1, "the rest": 15}}, "ground_state": {"method": "r²SCAN+rVV10", "program": "our DFT code", "energy_above_hull_meV_per_atom": 50, "magnetic_order": "none"}, "notes_on_the_results": {"notes": ["The highest energy at which K 3p holds most of the states is −13.13 eV, with no empty range between that and the next filled states.", "The remaining notes are on the crystal's structure and ground state.", "Started from a learned potential's guess instead, DFT relaxes the crystal into another form, with space group P-1 and 26.65 Å³ per atom, which is 5 meV per atom lower."]}, "run_times": {"this_property": ["Our DFT code, r²SCAN+rVV10 single point with density of states (10 atoms, 4×4×4 k-mesh, 9×9×9 k-mesh for the density of states): 56 s on 16 vCPUs (Intel Xeon)."]}}